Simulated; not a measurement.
{"formula": "La2Mn3RhP4", "space_group": "P-4m2", "property": "magnetic ground state among collinear orders", "method": {"name": "r²SCAN", "program": "dft", "known_error": "On metals of V to Ni other than oxides and halides in our tests, it told rightly whether a magnet has a net moment or is an antiferromagnet in 82 of 96, made strong magnets' net moments 14% too large on average, and gave moments to 13 of 22 that have no magnetic order. Its competing phases and elements may have used any of our builds. Put on one zero, their energies agreed within 0.13 meV per atom in nine of ten, but about one magnetic run in fifty ended in another state."}, "notes": ["The moments are spins alone, and a site's is that within a sphere whose radius is about 0.4 of its atom's shortest bond.", "A label such as Mn1 counts that element's sites, in the structure's order.", "The polarisation is averaged over about 0.1 eV.", "Moments that are too large can reverse the polarisation's sign, as they do in iron.", "In our tests r²SCAN made most magnetic metals' net moments too large, a few by over half. A weak moment can be several times too large, and even a large one may not be real."], "caution": "Some of these results are doubtful; see the notes after them.", "structure": {"cell": {"a": 3.942, "c": 11.756}, "sites": [["La", "2g", 0, 0.5, 0.2591], ["Mn", "1a", 0, 0, 0], ["Mn", "1b", 0.5, 0.5, 0], ["Mn", "1c", 0.5, 0.5, 0.5], ["Rh", "1d", 0, 0, 0.5], ["P", "2g", 0, 0.5, 0.6156], ["P", "2g", 0, 0.5, 0.8832]], "relaxed_in": "r²SCAN", "starting_structure": "a calculated one, made by putting other elements into a structure from the Materials Project or the Crystallography Open Database and relaxing it with the learned potential PET-OMat"}, "values": {"magnetic_order": "ferrimagnetic", "kind_of_order_is_decided_in_this_method": false, "net_moment_μB_per_formula_unit": 3.75, "magnetisation_T": 0.24, "site_moments_μB": {"Mn1": -3.49, "Mn2": 3.47, "Mn3": 3.52, "Rh": 0.13, "P1": -0.03}, "spin_polarisation_at_fermi_level_percent": 29, "list_of_orders": [{"order": "the ground state's order (spins opposed in all of the Mn1–Mn2 pairs at 2.79 Å, none of the Mn1–Mn1 pairs at 3.94 Å and none of the Mn2–Mn3 pairs at 5.88 Å)", "energy_meV_per_magnetic_atom": 0}, {"order": "spins opposed in all of the Mn1–Mn2 pairs at 2.79 Å, none of the Mn1–Mn1 pairs at 3.94 Å and half of the Mn2–Mn3 pairs at 5.88 Å", "energy_meV_per_magnetic_atom": 4.5}, {"order": "spins opposed in all of the Mn1–Mn2 pairs at 2.79 Å, none of the Mn1–Mn1 pairs at 3.94 Å and all of the Mn2–Mn3 pairs at 5.88 Å", "energy_meV_per_magnetic_atom": 13.0}]}, "ground_state": {"method": "r²SCAN", "program": "dft", "energy_above_hull_meV_per_atom": 52}, "notes_on_the_results": {"notes": ["By their coarse meshes of k-points, the list's energies can be several meV off.", "The magnetic order is undecided, since the lowest states are too close to rank with confidence. One of them has opposed spins and no net moment, and the values are for another. Spins are opposed in all of the Mn1–Mn2 pairs at 2.79 Å and in none of the Mn1–Mn1 pairs at 3.94 Å.", "This is the lowest state found from 18 collinear starts. The list's distances and energies, per Mn, are from rougher runs with fewer k-points, on the structure relaxed from parallel spins. Some spins of a parallel start turned over by themselves, so there is no relaxed parallel state to compare with. The list leaves out further states, from +13.9 up."]}}